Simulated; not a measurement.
{"formula": "La3LuSe6", "space_group": "Pnnm", "property": "the gap and the moments in a hybrid functional", "method": {"name": "a hybrid functional, starting from the crystal as relaxed in r²SCAN+rVV10", "program": "dft", "settings": {"hybrid": "r2SCANh"}, "run_in": "r²SCANh", "as_run": ["The DFT code calculated the crystal as relaxed in r²SCAN+rVV10, with no atom moved, in r²SCANh, which has 10% exact exchange at every range, with the rest of exchange and correlation from r²SCAN."], "in_general": "Bands and any moments are made self-consistent in the hybrid from the ground state's magnetic order, with atoms held and without spin–orbit coupling. The less a crystal screens, the more exact exchange it needs. In our tests against 125 nonmagnetic solids' measured gaps, HSE06 was mostly nearer where PBE0 gave under 5 eV, which averaged 0.5 too wide. PBE0 was nearer above. Beyond 6.5 eV both fell short. The DFT code gives the levels and the moments, and our own scripts find the band edges among them."}, "notes": ["The DFT code calculated the crystal as relaxed in r²SCAN+rVV10, with no atom moved, in r²SCANh, which has 10% exact exchange at every range, with the rest of exchange and correlation from r²SCAN."], "values": {"band_gap_by_r²SCANh_in_eV": 1.17}, "structure": {"cell": {"a": 14.684, "b": 17.66, "c": 4.166}, "sites": [["La", "4g", 0.2483, 0.1003, 0], ["La", "4g", 0.3191, 0.8492, 0], ["La", "4g", 0.4512, 0.2817, 0], ["Lu", "2a", 0, 0, 0], ["Lu", "2c", 0, 0.5, 0], ["Se", "4g", 0.1039, 0.2458, 0], ["Se", "4g", 0.1248, 0.89, 0], ["Se", "4g", 0.1865, 0.71, 0], ["Se", "4g", 0.187, 0.4772, 0], ["Se", "4g", 0.4091, 0.5774, 0], ["Se", "4g", 0.4767, 0.1046, 0]], "relaxed_in": "r²SCAN+rVV10", "starting_structure": "a measured one from the Crystallography Open Database"}, "notes_on_the_results": {"notes": ["Band gap (r²SCANh): 1.17 eV, direct, at Γ. r²SCAN+rVV10's own gap is 0.68 eV, and direct."]}, "run_times": {"this_calculation": ["r²SCANh single point (40 atoms, 6 k-points): 24 s on 32 vCPUs (AMD EPYC).", "r²SCANh single point with band energies (40 atoms, 6 k-points, bands at 3 k-points): 49 s on 32 vCPUs (AMD EPYC).", "Together these used 39 vCPU-minutes."]}}